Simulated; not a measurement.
{"formula": "In2Se3", "space_group": "Imm2", "property": "relaxed structure and formation energy", "method": {"name": "r²SCAN+rVV10", "program": "dft", "known_error": "On compounds with a large volume per atom in our tests, it missed measured formation enthalpies by 0.06 eV per atom and volumes by 1.7% on average. Its competing phases and elements may have used any of our builds. Put on one zero, their energies agreed within 0.13 meV per atom in nine of ten, but about one magnetic run in fifty ended in another state."}, "notes": ["A learned potential took the relaxation's first steps, and DFT finished it. No distortion of lower symmetry was looked for, except any that an order of spins or orbitals brings, so the crystal may be unstable against one.", "The hull is built from a list of measured and predicted phases of these elements, in the same method. Most of those were relaxed by a learned potential and then loosely by DFT, which in a few left the potential's cell as it was.", "A label such as Se1 counts that element's sites, in the structure's order.", "The formation energy is relative to fcc In and trigonal Se."], "caution": "Some of these results are doubtful; see the notes after them.", "values": {"formation_energy_eV_per_atom": -0.66, "energy_above_hull_meV_per_atom": 14, "cohesive_energy_eV_per_atom": 3.34, "band_gap_eV": 0.63, "gap_is_direct": false, "least_direct_gap_eV": 0.7, "density_g_per_cm3": 5.33, "volume_Å3_per_atom": 29.04, "magnetic_order": "none", "dimensions_of_bonding": 3, "is_polar": true, "nearest_neighbours_Å": {"In–Se": 2.52}, "neighbours": {"In": "4 Se (1 at 2.52, 1 at 2.62 and 2 at 2.64 Å) [InSe₄ tetrahedron, angles 101 to 113°]", "Se1": "2 In at 2.52 Å (101° apart)", "Se2": "3 In (1 at 2.62 and 2 at 2.64 Å)"}, "shortest_distances_of_other_pairs_Å": {"In–In": 3.9}, "lowest_mixture_of_other_formulas": [{"formula": "In11Se16", "space_group": "P-4m2", "share_of_atoms": 0.982, "formation_energy_eV_per_atom": -0.661, "structure_is_by_analogy": true}, {"formula": "Se", "share_of_atoms": 0.018}], "energy_above_that_mixture_meV_per_atom": -10}, "measured": ["Measured on In2Se3 (phase not stated): band gap 1.3 eV (indirect, bulk).", "Measured on In2Se3 (phase not stated): band gap 1.29 eV (indirect).", "Measured on In2Se3 (phase not stated): cohesive energy 3.05 eV per atom (heats of formation).", "Measured on In2Se3 (P63/mmc): density 5.67 g/cm³.", "Measured on In2Se3 (orthorhombic): density 5.67 g/cm³.", "Measured on In2Se3 (α): density 5.77 g/cm³ (X-ray density).", "Measured on In2Se3 (phase not stated): formation enthalpy -82 kcal/mol (298 K).", "Measured on In2Se3 (hexagonal): formation enthalpy -343 kJ/mol, or -0.711 eV/atom.", "Measured on In2Se3 (hexagonal): formation enthalpy -326 kJ/mol.", "Measured on In2Se3 (phase not stated): smallest direct gap 1.42 eV (direct).", "Measured on In2Se3 (R-3m): volume 27.85 Å³/atom (diffraction)."], "structure": {"cell": {"a": 4.084, "b": 12.31, "c": 5.777}, "sites": [["In", "4d", 0, 0.1584, 0], ["Se", "2a", 0, 0, 0.2767], ["Se", "4d", 0, 0.3473, 0.2102]], "relaxed_in": "r²SCAN+rVV10", "before_relaxation": {"source": "a guess, made by putting other elements into another crystal's structure, and relaxing or resizing it with learned potentials", "space_group": "Imm2", "cell": {"a": 4.095, "b": 12.357, "c": 5.918}, "sites": [["In", "4d", 0, 0.1589, 0], ["Se", "2a", 0, 0, 0.2689], ["Se", "4d", 0, 0.3449, 0.2175]]}}, "notes_on_the_results": {"notes": ["With a gap as narrow as this crystal's, r²SCAN+rVV10 can put the wrong valley lowest, as it does in Ge.", "Through its 4 Se, In shares corners with 7 In (In–Se–In 101 to 106°).", "The crystal lies 14 meV per atom above another structure of this formula, one built by analogy with a form of In₂S₃, in space group I4_1/amd. That structure has a formation energy of −0.674 eV per atom and 27.2 Å³ per atom, and is listed with 40 atoms in its primitive cell. On its own mesh of k-points, that structure's gap is 0.7 eV in r²SCAN+rVV10 (a full calculation, which looks between those k-points, may find it up to 1 eV narrower, or closed).", "Another structure of this formula, a measured one (COD 2106380) in space group P6_1, lies 10 meV per atom below the crystal.", "The relaxed crystal is itself among the listed phases, one built by analogy with a form of In₂Te₃.", "No moments survive from a start with parallel spins.", "The band gap is indirect, from the zone-boundary point k = (0, 1, 0) to Γ. The least direct gap lies at Γ. Here k is in the reciprocal axes of the conventional cell.", "At its size, the gap in r²SCAN+rVV10 is typically 20 to 40% too narrow, by our tests, and can be under half the real one."]}, "run_times": {"relaxation_and_ground_state": ["The learned potential PET-MAD, first guess at the structure, which DFT may not use (5 atoms): 10 s on 4 vCPUs (Intel Xeon).", "r²SCAN+rVV10 single point, 2 runs (5 atoms): 13 s (64 k-points, spin-polarised) and 14 s (243 k-points) on 4 vCPUs (AMD EPYC).", "r²SCAN+rVV10 relaxation (5 atoms, 135 k-points, 6 steps): 15 s on 4 vCPUs (AMD EPYC).", "r²SCAN+rVV10 single point with band energies, 2 runs (5 atoms, 144 k-points): 5 s (bands at 8 k-points) and 19 s (bands at 163 k-points) on 4 vCPUs (AMD EPYC).", "Together these used 5.1 vCPU-minutes."]}}